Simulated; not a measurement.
{"formula": "LiLa2Al3", "space_group": "R-3m", "property": "electric field gradients and quadrupole couplings", "method": {"name": "r²SCAN", "program": "dft", "known_error": "In our tests on 74 crystals, 83 quadrupole couplings of various elements lay typically 10% from the measured ones, and within 25% four times in five, though small ones can be far off."}, "notes": ["The gradients are for atoms at rest. Vzz is the tensor's principal value of largest size. A coupling is the size of eQVzz/h, for the isotope's tabulated quadrupole moment Q (Stone, IAEA, INDC(NDS)-0833, 2021)."], "caution": "Some of these results are doubtful; see the notes after them.", "values": {"sites": {"Li": {"Vzz_1e21_V_per_m2": -0.02}, "La": {"Vzz_1e21_V_per_m2": 10.3, "asymmetry": 0.0, "isotope": "139La", "quadrupole_coupling_size_MHz": 51.5, "highest_NQR_line_MHz": 11.0}, "Al": {"Vzz_1e21_V_per_m2": 1.9, "asymmetry": 0.2, "Vzz_axis": "at 50° to its shortest bond (to Li)", "isotope": "27Al", "quadrupole_coupling_size_MHz": 6.75, "highest_NQR_line_MHz": 2.01}}}, "structure": {"cell": {"a": 5.794, "c": 14.043}, "sites": [["Li", "3a", 0, 0, 0], ["La", "6c", 0, 0, 0.3829], ["Al", "9d", 0.5, 0, 0.5]], "relaxed_in": "r²SCAN", "starting_structure": "a calculated one from the Alexandria database"}, "ground_state": {"method": "r²SCAN", "program": "dft", "energy_above_hull_meV_per_atom": 8, "magnetic_order": "none"}, "notes_on_the_results": {"notes": ["By Löwdin's projections, Al's p orbital along the axis of Vzz holds 0.66 electrons, and the two across it 0.82 each on average. These counts move charge from anions to cations, so they compare only between sites with like neighbours, and to about 0.03 electron. In our tests an imbalance of under 0.2 electron followed the gradient poorly.", "At Li and La, a coarser mesh of k-points may change the gradient by up to a quarter, or by 0.04 × 10²¹ V/m² where it is small.", "At Li the asymmetry comes out as 0.00, and 7Li's coupling and highest NQR line as 0.023 and 0.011 MHz. Only Vzz is given as a value, and it shows only that the gradient is near zero, since in a metal so small a one may be mostly the k-mesh's noise."]}, "run_times": {"this_property": ["r²SCAN single point with electric field gradients (6 atoms, 14×14×14 k-mesh): 11 s on 16 vCPUs (Intel Xeon).", "r²SCAN single point with electric field gradients (6 atoms, 11×11×11 k-mesh): 14 s on 4 vCPUs (Intel Xeon).", "r²SCAN single point (6 atoms, 9×9×9 k-mesh): 15 s on 4 vCPUs (Intel Xeon).", "Together these used 4.9 vCPU-minutes."]}}